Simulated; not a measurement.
{"formula": "FeAuSb4", "space_group": "P2/m", "property": "relaxed structure and formation energy", "method": {"name": "r²SCAN", "program": "dft", "known_error": "On magnetic metals in our tests, it missed measured formation enthalpies by 0.08 eV per atom and volumes by 2% on average. Its competing phases and elements may have used any of our builds. Put on one zero, their energies agreed within 0.13 meV per atom in nine of ten, but about one magnetic run in fifty ended in another state."}, "notes": ["A learned potential took the relaxation's first steps, and DFT finished it. No distortion of lower symmetry was looked for, except any that an order of spins or orbitals brings, so the crystal may be unstable against one.", "The values with spin–orbit coupling rest on a further run, with no atom moved and the spins started along c. All the others leave it out.", "The hull is built from a list of measured and predicted phases of these elements, in the same method. Most of those were relaxed by a learned potential and then loosely by DFT, which in a few left the potential's cell as it was.", "In our tests the cohesive energies of 22 transition metals missed by 0.4 eV per atom on average, and a compound carries its elements' errors in proportion.", "The states at the Fermi level are averaged over about 0.1 eV.", "A label such as Sb1 counts that element's sites, in the structure's order.", "The formation energy is relative to ferromagnetic bcc Fe, fcc Au and rhombohedral Sb.", "Our list of phases has no other structure of this formula, so none was compared.", "r²SCAN puts the magnetic metals Cr, Fe and Co too low in energy beside many of their compounds, so one that has been made can seem unstable, most of all where that element is among its competing phases. In our tests, the formation energies of CoSb, Co₂P, Zr₂Co, HfCo₂, FeGe, FeSi and Cr₃Si lay about 0.1 to 0.2 eV per atom above measured ones, but those of Pt's alloys with Cr or Fe (CrPt₃, FePt, FePt₃ and Fe₃Pt) lay about as far below.", "r²SCAN can give a metal moments that are too large, or that the real one lacks, and can choose the wrong order."], "structure": {"cell": {"a": 5.425, "b": 3.988, "c": 6.591, "beta": 90.63}, "sites": [["Fe", "1a", 0, 0, 0], ["Au", "1h", 0.5, 0.5, 0.5], ["Sb", "2m", 0.1905, 0, 0.3512], ["Sb", "2n", 0.2759, 0.5, 0.877]], "relaxed_in": "r²SCAN", "before_relaxation": {"source": "a guess, made by putting other elements into another crystal's structure, and relaxing or resizing it with learned potentials", "space_group": "P2/m", "cell": {"a": 5.437, "b": 3.978, "c": 6.566, "beta": 90.03}, "sites": [["Fe", "1a", 0, 0, 0], ["Au", "1h", 0.5, 0.5, 0.5], ["Sb", "2m", 0.1929, 0, 0.3511], ["Sb", "2n", 0.2753, 0.5, 0.8788]]}}, "values": {"formation_energy_eV_per_atom": 0.006, "energy_above_hull_meV_per_atom": 35, "cohesive_energy_eV_per_atom": 3.04, "band_gap_eV": 0.0, "states_at_fermi_level_per_eV_per_atom": 0.33, "unenhanced_sommerfeld_coefficient_mJ_per_K2_per_mol_of_atoms": 0.77, "density_g_per_cm3": 8.62, "volume_Å3_per_atom": 23.76, "magnetic_order": "antiferromagnetic", "kind_of_order_is_decided_in_this_method": true, "net_moment_μB_per_formula_unit": 0.0, "formation_energy_with_spin_orbit_eV_per_atom": -0.003, "band_gap_with_spin_orbit_eV": 0.0, "states_at_fermi_level_with_spin_orbit_per_eV_per_atom": 0.33, "dimensions_of_bonding": 3, "is_polar": false, "nearest_neighbours_Å": {"Fe–Sb": 2.52, "Au–Sb": 2.78}, "neighbours": {"Fe": "6 Sb (2 at 2.52 and 4 at 2.63 Å) [octahedron, angles 81 to 99°]", "Au": "6 Sb at 2.78 Å [octahedron]", "Sb1": "1 Fe at 2.52 Å, 2 Au at 2.78 Å and 1 Sb at 2.86 Å", "Sb2": "2 Fe at 2.63 Å, 1 Au at 2.78 Å and 1 Sb at 2.91 Å"}, "shortest_distances_of_other_pairs_Å": {"Fe–Fe": 3.99, "Au–Au": 3.99}, "lowest_mixture_of_other_formulas": [{"formula": "AuSb2", "space_group": "Pa-3", "share_of_atoms": 0.5, "formation_energy_eV_per_atom": -0.059, "structure_is_from": "the Materials Project"}, {"formula": "Sb", "share_of_atoms": 0.333}, {"formula": "Fe", "share_of_atoms": 0.167}], "energy_above_that_mixture_meV_per_atom": 35}, "notes_on_the_results": {"notes": ["The relaxed crystal is itself among the listed phases, one built by analogy with a form of FePdSb₄."]}, "run_times": {"relaxation_and_ground_state": ["The learned potential PET-OMat, first guess at the structure, which DFT may not use (6 atoms): 10 s on 4 vCPUs (AMD EPYC).", "r²SCAN single point, 12 runs (6 atoms): from 10 s (72 k-points, spin-polarised) to 19 s (200 k-points, spin-polarised, light settings) on 4 vCPUs (AMD EPYC), summing to 3.3 min.", "r²SCAN single point, 14 runs (spin-polarised): from 8 s (12 atoms, 120 k-points, light settings) to 27 s (12 atoms, 324 k-points) on 16 vCPUs (AMD EPYC), summing to 3.6 min.", "r²SCAN relaxation, 4 runs: from 13 s (6 atoms, 280 k-points, 7 steps) to 47 s (12 atoms, 324 k-points, spin-polarised, 6 steps) on 16 vCPUs (AMD EPYC), summing to 2.1 min.", "r²SCAN single point with band energies (12 atoms, 324 k-points, bands at 210 k-points, spin-polarised): 49 s on 16 vCPUs (AMD EPYC).", "r²SCAN single point with density of states (12 atoms, 72 k-points, 576-point k-mesh for the density of states, spin-polarised): 31 s on 16 vCPUs (AMD EPYC).", "r²SCAN+SOC single point with density of states (12 atoms, 72 k-points, 576-point k-mesh for the density of states): 1.8 min on 16 vCPUs (AMD EPYC).", "Together these used 2.6 vCPU-hours."]}}